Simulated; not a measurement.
{"formula": "CsLiMnS2", "space_group": "I-4m2", "property": "orbital make-up of the electronic states", "method": {"name": "r²SCAN, with Löwdin's projections of the states", "program": "our DFT code", "known_error": "In our tests on 61 crystals, our DFT code and VASP agreed within 0.05 eV on a centre and 1 point on a share nine times in ten, but another choice of orbitals often changes a share by 10 to 60% of itself, and typically moves a centre by 0.1 eV, or by 0.3 for an early metal's d and 0.7 for a metal's p."}, "notes": ["Our DFT code projects the states on free atoms' orbitals, made orthogonal by Löwdin's method, and our own script averages over energy, so counts and shares are approximate.", "A shell's centre is the mean energy of the middle 80% of its filled states, over all its element's atoms, and its marks are the means around their 10% and 90% points. Its count includes its share of the bonds, so a formally empty shell has one too.", "Energies are from the valence-band top, and states are counted down to −12 eV, or −17 for Cs 5p and S 3p. A shell may have gaps between its marks, so its centre is a mean and needn't be a level. Weight in a distant band can pull a mark far out, and the centre too.", "The shares of the highest filled and the lowest empty state are means over any states that are degenerate with them. Those within 0.3 eV can differ, since a flatter band nearby can outweigh that state.", "The rest of the states lies in shells that aren't named, such as most elements' outer s, or in no orbital, as between the atoms. Most metals' empty p shells aren't projected on, so their neighbours' counts and shares take in part of that weight.", "The empty d shell of Cs isn't projected on, so the other atoms' shares take in part of that weight.", "These states are calculated without spin–orbit coupling, which would split Cs 5p.", "The remaining notes are on the crystal's structure and ground state.", "r²SCAN can choose the wrong magnetic order, or give one to a crystal that really has none."], "caution": "The crystal's structure or ground state is in some doubt; see the notes after the results.", "structure": {"cell": {"a": 4.132, "c": 14.076}, "sites": [["Cs", "2a", 0, 0, 0], ["Li", "2c", 0, 0.5, 0.25], ["Mn", "2d", 0, 0.5, 0.75], ["S", "4e", 0, 0, 0.3405]], "relaxed_in": "r²SCAN", "starting_structure": "a calculated one from the Materials Project"}, "values": {"filled_shells": {"Cs 5p": {"electrons_per_atom": 6.0, "centre_eV": -8.47, "lower_mark_eV": -8.8, "upper_mark_eV": -8.1}, "Mn 3d": {"electrons_per_atom": 5.4, "centre_eV": -2.35, "lower_mark_eV": -3.5, "upper_mark_eV": -0.6}, "S 3p": {"electrons_per_atom": 5.2, "centre_eV": -2.32, "lower_mark_eV": -3.8, "upper_mark_eV": -0.7}}, "shares_within_0.3_eV_of_the_valence_band_top_percent": {"S 3p": 60, "Mn 3d": 35, "the rest": 4}, "shares_within_0.3_eV_of_the_conduction_band_bottom_percent": {"Mn 3d": 66, "S 3p": 3, "the rest": 31}, "shares_of_the_highest_filled_state_percent": {"S 3p": 66, "Mn 3d": 31, "the rest": 3}, "shares_of_the_lowest_empty_state_percent": {"Mn 3d": 63, "S 3p": 1, "the rest": 36}}, "ground_state": {"method": "r²SCAN", "program": "our DFT code", "energy_above_hull_meV_per_atom": 0, "magnetic_order": "antiferromagnetic"}, "notes_on_the_results": {"notes": ["The highest energy at which Cs 5p holds most of the states is −8.04 eV, and the next band begins 3.85 eV above that.", "The remaining notes are on the crystal's structure and ground state.", "Without a U, the gap in r²SCAN of a compound with moments on an open d shell can be several times too narrow."]}, "run_times": {"this_property": ["Our DFT code, r²SCAN single point with density of states (10 atoms, 5×5×5 k-mesh, 1,210-point k-mesh for the density of states, spin-polarised): 1.8 min on 16 vCPUs (Intel Xeon)."]}}